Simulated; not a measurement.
{"material": "amorphous SiO₂/largely crystalline HfO₂ with an oxide layer of 75% B and 25% Lu", "family": "dipole layers between amorphous silica and largely crystalline hafnia", "design": {"dopant": "Lu", "codopant": "B", "share": 75}, "added_cations_1e14_per_cm2": {"B": 5.44, "Lu": 1.81}, "method": "Learned potentials made this structure. NEP89 quenched the two films, and PET-MAD relaxed them, and then, with every mass set to 25 u, melted the middle of the stack at 5000 K, held it at 3200 K for 4.5 ps, cooled it to 1400 K in 9 ps and then to 100 K, and relaxed it. r²SCAN at 500 eV (PAW, Γ point, dipole correction) then relaxed it for up to 12 steps, towards 0.12 eV/Å. Atoms tagged 0 stayed where the potentials put them, and those tagged 2 moved as one body. The undoped stacks' and crystalline oxides' values were calculated beforehand in the DFT code, with the same PAW files. A threshold shift is the vacuum step of a blank, which is the same stack with a layer of HfO₂, less this stack's.", "check_against_measurements": "This method missed its check: for six elements, differences between mean shifts were 0.32 V off, where 0.25 was allowed and predicting no change gives 0.44. That supports a large change's direction, and not its size. The other quantities are unchecked. No measured shift was compared for B. No measured shift was compared for Lu.", "limits": "There is no silicon channel, gate metal or fixed charge, and the layer was put at the interface by hand. The potentials have no explicit long-range electrostatics. PET-MAD's energies favour large dipoles more than r²SCAN's do, so it probably exaggerates differences between layers. The slab's free faces can set its gap. The melt's height is fixed by an assumed volume for each oxide, which the added thickness mostly repeats.", "note": "This is one small glass. Its step scatters from glass to glass by 0.6 to 1.2 V, depending on the layer, so only the mean of many is a prediction. A state's shares are as the DFT code divides it among the atoms, and another division would give other shares.", "zero_of_the_shifts": "The blank only adds HfO₂ to HfO₂, which should shift nothing, yet its vacuum step lies 0.26 ± 0.05 V from that of the stack with no layer, for an unknown cause. So the zero of these shifts is unsure by about that much, and those from the blank were mostly more negative than the measured ones. This layer's mean shift is negative from the blank and positive from the stack with no layer, so the calculation doesn't show which way it moves a threshold.", "threshold_shift_of_all_cells_V": {"mean": -0.133, "standard_error": 0.079, "cells": 128, "mean_from_the_stack_with_no_layer": 0.132}, "r2SCAN": {"vacuum_step_hafnia_less_silica_eV": -0.591, "slab_gap_eV": 4.32, "highest_filled_state_shares": {"O": 0.95, "Si": 0.0, "Hf": 0.05, "Lu": 0.0, "B": 0.0}, "lowest_empty_state_shares": {"O": 0.4, "Si": 0.0, "Hf": 0.6, "Lu": 0.0, "B": 0.0}, "threshold_shift_V": -0.98, "largest_force_left_eV_per_angstrom": 0.106, "dopants": {"B": {"effective_coordination_number": 2.91, "oxygen_bond_angstrom": 1.371, "share_of_its_oxygens_on_Si": 0.13, "share_of_its_oxygens_on_Hf": 0.6}, "Lu": {"effective_coordination_number": 3.71, "oxygen_bond_angstrom": 2.133, "share_of_its_oxygens_on_Si": 0.44, "share_of_its_oxygens_on_Hf": 0.44}}, "Si_O_Si_bridges": 45, "oxygens_on_one_Si": 6, "O_O_bonds": 0}, "structure_from_the_learned_potentials": {"cell_angstrom": [10.5, 10.5, 29.0], "elements": "O Si Si O O Si Si O O Si O O O O O O Si Si O O O O O Si O O O O O Si O O Si Si Si O O O O O Si O Si O O Si O Si O O O O O O Si Si Si O Si O Si O O O O O Si Si Si O O O O O O O Hf O O Hf Hf O Hf O Hf O O Hf O O O Hf O O Hf O Hf O O Hf O O O O Hf O O O Hf Hf O O O Hf O Hf O Hf O O O Hf O Hf O Hf O O O Hf O O Hf O O Hf O Hf O O O Hf O O Lu B Lu O O O O O O O B B B O O B B O O O", "tags": "01110110100100100000110011110000010110001101001101000110001101001101100012212112121121211212222111121122221221122221211121122112121112212211212211111111111111111111", "positions_angstrom": [[3.617, 1.126, 7.464], [0.074, 0.464, 13.234], [7.873, 0.587, 11.942], [8.358, 0.973, 10.446], [2.63, 7.328, 5.638], [6.841, 5.947, 11.8], [1.616, 1.092, 10.854], [6.095, 4.151, 5.875], [7.071, 6.717, 13.232], [1.507, 3.139, 6.26], [9.418, 0.23, 6.092], [1.94, 8.326, 9.999], [2.141, 4.634, 6.021], [0.182, 6.115, 6.084], [5.965, 2.766, 10.218], [10.441, 2.784, 5.928], [6.279, 2.517, 6.065], [1.749, 6.162, 6.414], [7.219, 9.412, 6.943], [8.988, 1.961, 8.014], [2.36, 10.317, 11.514], [10.424, 9.324, 12.989], [2.459, 2.173, 5.364], [8.832, 9.543, 7.044], [6.663, 4.38, 12.133], [4.311, 8.636, 11.04], [10.24, 5.136, 10.956], [2.002, 7.89, 12.452], [9.32, 8.074, 6.648], [2.61, 7.685, 8.733], [4.846, 8.746, 6.404], [6.202, 2.205, 7.664], [6.778, 5.261, 6.865], [0.37, 7.849, 12.372], [9.443, 6.507, 7.02], [0.383, 0.975, 9.83], [6.983, 1.897, 12.407], [1.699, 2.822, 7.855], [9.465, 6.393, 8.651], [7.808, 2.2, 5.613], [10.383, 4.967, 12.595], [5.528, 6.439, 11.032], [3.26, 8.761, 6.181], [6.978, 4.878, 14.81], [5.09, 1.649, 5.348], [9.194, 1.832, 6.39], [2.776, 1.844, 10.036], [2.738, 8.787, 11.314], [9.324, 9.931, 8.543], [10.167, 7.756, 10.905], [3.969, 6.852, 9.047], [2.619, 8.9, 7.659], [6.53, 4.688, 8.365], [7.988, 6.351, 10.78], [5.917, 2.974, 11.792], [3.077, 2.262, 8.491], [6.088, 8.315, 7.311], [6.265, 6.781, 6.82], [9.508, 6.405, 10.256], [0.912, 1.547, 12.288], [3.602, 1.123, 5.834], [4.542, 2.824, 12.588], [8.343, 5.433, 6.52], [1.749, 6.509, 8.021], [7.392, 9.61, 12.195], [10.23, 6.585, 13.173], [5.746, 3.326, 8.742], [9.384, 0.893, 9.209], [5.046, 7.583, 10.025], [5.972, 8.356, 8.943], [3.092, 10.142, 5.331], [4.138, 3.494, 8.592], [0.503, 6.881, 15.899], [0.238, 7.988, 21.646], [0.287, 9.739, 23.6], [2.272, 4.425, 17.621], [1.653, 9.737, 22.126], [6.974, 9.97, 15.125], [3.994, 9.014, 19.104], [6.902, 2.73, 22.144], [6.036, 9.801, 16.82], [5.491, 0.985, 21.656], [7.718, 3.111, 14.318], [5.822, 0.835, 18.181], [9.494, 4.481, 23.236], [1.625, 2.852, 20.068], [8.346, 9.735, 23.666], [7.845, 0.642, 19.329], [8.784, 2.209, 15.681], [8.013, 4.48, 21.857], [6.38, 8.04, 17.789], [6.902, 6.231, 22.144], [3.089, 9.735, 23.66], [8.348, 6.234, 23.666], [1.653, 2.736, 22.123], [9.564, 10.054, 19.635], [5.39, 7.717, 19.563], [1.324, 4.409, 12.94], [0.689, 0.744, 17.488], [6.905, 9.732, 22.139], [2.924, 1.022, 18.773], [8.237, 4.353, 18.678], [5.532, 2.73, 23.616], [5.486, 4.48, 21.658], [1.652, 6.237, 22.125], [2.768, 7.988, 21.842], [6.857, 6.27, 20.022], [8.016, 7.982, 21.852], [9.492, 7.983, 23.236], [2.684, 4.722, 19.517], [6.702, 9.678, 20.09], [5.488, 7.976, 21.657], [8.346, 2.73, 23.669], [9.494, 0.984, 23.235], [5.533, 6.229, 23.616], [9.62, 0.53, 16.331], [0.236, 4.486, 21.644], [4.689, 1.408, 19.655], [0.558, 0.88, 14.696], [7.336, 7.143, 15.475], [0.289, 2.736, 23.601], [2.696, 9.772, 17.873], [1.474, 6.337, 19.96], [4.235, 4.484, 23.238], [5.531, 9.733, 23.607], [0.086, 8.144, 19.525], [4.319, 3.326, 19.425], [2.77, 0.985, 21.84], [6.709, 2.462, 20.009], [4.235, 7.984, 23.238], [3.415, 2.605, 14.652], [0.968, 8.513, 17.531], [7.745, 6.315, 17.483], [2.766, 4.489, 21.842], [0.288, 6.234, 23.602], [0.713, 1.117, 19.483], [0.241, 0.99, 21.644], [4.236, 0.983, 23.236], [9.344, 2.203, 19.08], [0.013, 3.958, 18.095], [8.019, 0.983, 21.849], [6.105, 4.459, 19.394], [3.09, 2.736, 23.652], [3.089, 6.238, 23.657], [1.477, 2.992, 14.392], [4.595, 2.641, 14.027], [8.065, 8.696, 14.041], [9.243, 4.049, 13.279], [9.025, 0.895, 13.096], [4.06, 9.765, 16.471], [0.716, 4.492, 15.862], [9.112, 5.472, 16.259], [9.176, 7.267, 18.547], [5.816, 2.522, 14.6], [0.22, 8.131, 16.398], [7.101, 6.165, 14.567], [9.3, 3.54, 18.623], [8.071, 0.013, 17.462], [9.846, 8.988, 15.753], [10.368, 5.674, 15.95], [1.011, 4.246, 17.241], [4.301, 5.968, 19.52], [1.514, 9.713, 19.93], [6.119, 5.186, 17.613]]}, "structure_after_r2SCAN": {"cell_angstrom": [10.5, 10.5, 29.0], "elements": "O Si Si O O Si Si O O Si O O O O O O Si Si O O O O O Si O O O O O Si O O Si Si Si O O O O O Si O Si O O Si O Si O O O O O O Si Si Si O Si O Si O O O O O Si Si Si O O O O O O O Hf O O Hf Hf O Hf O Hf O O Hf O O O Hf O O Hf O Hf O O Hf O O O O Hf O O O Hf Hf O O O Hf O Hf O Hf O O O Hf O Hf O Hf O O O Hf O O Hf O O Hf O Hf O O O Hf O O Lu B Lu O O O O O O O B B B O O B B O O O", "tags": "01110110100100100000110011110000010110001101001101000110001101001101100012212112121121211212222111121122221221122221211121122112121112212211212211111111111111111111", "positions_angstrom": [[3.617, 1.126, 7.464], [0.162, 0.621, 13.247], [7.956, 0.777, 11.989], [8.529, 1.09, 10.505], [2.63, 7.328, 5.638], [6.923, 6.009, 11.872], [1.643, 1.067, 10.78], [6.095, 4.151, 5.875], [7.145, 6.917, 13.216], [1.507, 3.139, 6.26], [9.418, 0.23, 6.092], [1.936, 8.292, 10.01], [2.141, 4.634, 6.021], [0.182, 6.115, 6.084], [5.977, 2.889, 10.266], [10.441, 2.784, 5.928], [6.279, 2.517, 6.065], [1.749, 6.162, 6.414], [7.219, 9.412, 6.943], [8.988, 1.961, 8.014], [2.417, 10.324, 11.454], [10.492, 9.452, 13.062], [2.459, 2.173, 5.364], [8.832, 9.543, 7.044], [6.481, 4.51, 12.337], [4.318, 8.594, 11.053], [10.543, 5.32, 10.988], [2.0, 7.94, 12.467], [9.32, 8.074, 6.648], [2.61, 7.685, 8.733], [4.846, 8.746, 6.404], [6.202, 2.205, 7.664], [6.778, 5.261, 6.865], [0.364, 7.964, 12.426], [9.443, 6.507, 7.02], [0.504, 0.919, 9.649], [7.075, 2.092, 12.427], [1.699, 2.822, 7.855], [9.465, 6.393, 8.651], [7.808, 2.2, 5.613], [10.401, 5.093, 12.633], [5.671, 6.474, 10.983], [3.26, 8.761, 6.181], [7.17, 5.263, 14.971], [5.09, 1.649, 5.348], [9.194, 1.832, 6.39], [2.826, 1.854, 10.029], [2.749, 8.783, 11.312], [9.324, 9.931, 8.543], [10.101, 7.864, 10.973], [3.969, 6.852, 9.047], [2.619, 8.9, 7.659], [6.53, 4.688, 8.365], [8.122, 6.15, 10.837], [5.892, 3.061, 11.853], [3.077, 2.262, 8.491], [6.088, 8.315, 7.311], [6.265, 6.781, 6.82], [9.603, 6.447, 10.276], [0.859, 1.551, 12.112], [3.602, 1.123, 5.834], [4.526, 2.787, 12.636], [8.343, 5.433, 6.52], [1.749, 6.509, 8.021], [7.369, 9.838, 12.246], [10.32, 6.683, 13.259], [5.746, 3.326, 8.742], [9.449, 0.899, 9.197], [5.061, 7.573, 10.022], [5.972, 8.356, 8.943], [3.092, 10.142, 5.331], [4.138, 3.494, 8.592], [0.796, 7.631, 15.995], [0.257, 8.961, 21.679], [0.305, 10.712, 23.634], [2.345, 5.313, 17.683], [1.671, 10.71, 22.159], [7.154, 10.585, 15.217], [4.093, 10.011, 19.162], [6.92, 3.703, 22.177], [6.109, 10.708, 16.863], [5.509, 1.958, 21.689], [7.704, 3.516, 14.278], [5.864, 1.785, 18.217], [9.512, 5.454, 23.269], [1.679, 3.791, 20.101], [8.364, 10.708, 23.699], [7.889, 1.636, 19.36], [9.105, 2.78, 15.462], [8.031, 5.453, 21.89], [6.464, 8.95, 17.798], [6.92, 7.204, 22.177], [3.107, 10.708, 23.693], [8.366, 7.208, 23.699], [1.671, 3.709, 22.156], [9.629, 11.051, 19.585], [5.469, 8.678, 19.6], [1.154, 4.334, 13.226], [0.712, 1.747, 17.403], [6.923, 10.705, 22.173], [2.962, 1.972, 18.733], [8.288, 5.332, 18.736], [5.55, 3.704, 23.65], [5.504, 5.453, 21.691], [1.67, 7.21, 22.159], [2.786, 8.96, 21.875], [6.904, 7.231, 20.054], [8.034, 8.955, 21.886], [9.51, 8.956, 23.269], [2.741, 5.676, 19.582], [6.762, 10.65, 20.115], [5.506, 8.949, 21.69], [8.365, 3.703, 23.702], [9.512, 1.957, 23.268], [5.551, 7.202, 23.65], [9.679, 1.107, 16.33], [0.254, 5.459, 21.677], [4.716, 2.351, 19.673], [0.693, 1.137, 14.667], [7.162, 7.626, 15.422], [0.307, 3.709, 23.634], [2.787, 10.687, 17.901], [1.516, 7.32, 19.98], [4.253, 5.457, 23.271], [5.549, 10.706, 23.64], [0.158, 9.06, 19.553], [4.347, 4.276, 19.477], [2.788, 1.958, 21.873], [6.737, 3.422, 20.039], [4.253, 8.956, 23.271], [3.416, 2.91, 14.746], [1.058, 9.417, 17.539], [7.806, 7.189, 17.522], [2.784, 5.462, 21.875], [0.306, 7.208, 23.635], [0.758, 2.074, 19.47], [0.259, 1.963, 21.677], [4.254, 1.956, 23.27], [9.4, 3.199, 19.174], [0.084, 4.99, 18.265], [8.037, 1.956, 21.882], [6.128, 5.411, 19.439], [3.108, 3.709, 23.686], [3.108, 7.211, 23.69], [1.44, 3.28, 14.929], [4.578, 2.85, 14.085], [8.073, 9.143, 14.151], [9.023, 4.368, 13.007], [9.083, 0.982, 13.187], [4.137, 10.648, 16.503], [0.733, 5.238, 15.976], [9.236, 6.5, 16.256], [9.238, 8.212, 18.584], [5.825, 2.859, 14.646], [0.354, 8.85, 16.458], [7.128, 6.54, 14.601], [9.366, 4.531, 18.737], [8.086, 1.001, 17.478], [9.822, 9.541, 15.855], [10.516, 6.495, 15.978], [1.066, 5.152, 17.357], [4.349, 6.941, 19.572], [1.558, 10.67, 19.935], [6.152, 6.098, 17.653]]}, "run_times": ["melt and quench of 2 cells with the learned potential PET-MAD, 64 runs (164 atoms): 1,990 to 3,538 s each on 4 vCPUs (AMD EPYC, Intel Xeon).", "r²SCAN relaxation, 128 runs (164 atoms): 103 to 1,039 s each on 16 vCPUs (AMD EPYC, Intel Xeon).", "HSE06 single point, 4 runs (164 atoms): 439 to 869 s each on 16 vCPUs (AMD EPYC, Intel Xeon)."]}